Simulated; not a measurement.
{"formula": "(NH4)3KCu2Cl8·4H2O", "space_group": "P-4", "property": "effective masses", "method": {"name": "r²SCAN+rVV10 without spin–orbit coupling or phonons, as the bare bands' conductivity masses, averaged over each edge's carriers at 300 K", "program": "The DFT code and BoltzTraP2 26.3.1"}, "notes": ["A carrier's mass is the harmonic mean over directions.", "The distance to the next band is the least at one k-point, among the states within 0.1 eV of the edge.", "A density-of-states mass is that of one band with both spins which would hold as many carriers.", "The moments are held in their order, which a real crystal may have lost at 300 K. Another order, even of nearly the same energy, can halve or double a heavy mass.", "Coordinates of k are in the reciprocal axes of the conventional cell.", "The remaining notes are on the crystal's structure and ground state.", "Without a U, the gap in r²SCAN+rVV10 of a compound with moments on an open d shell can be several times too narrow.", "r²SCAN+rVV10 can choose the wrong magnetic order, or give one to a crystal that really has none."], "caution": "Some of these results are doubtful; see the notes after them.", "structure": {"cell": {"a": 7.455, "c": 7.879}, "sites": [["K", "1a", 0, 0, 0], ["Cu", "2g", 0, 0.5, 0.2475], ["O", "2g", 0, 0.5, 0.0013], ["O", "2g", 0, 0.5, 0.4939], ["N", "1b", 0, 0, 0.5], ["N", "1c", 0.5, 0.5, 0], ["N", "1d", 0.5, 0.5, 0.5], ["H", "4h", 0.0783, 0.0811, 0.5752], ["H", "4h", 0.0752, 0.4244, 0.5664], ["H", "4h", 0.0762, 0.4252, 0.9289], ["H", "4h", 0.4176, 0.4229, 0.5753], ["H", "4h", 0.4185, 0.4221, 0.9248], ["Cl", "4h", 0.212, 0.2816, 0.2462], ["Cl", "4h", 0.2234, 0.2755, 0.7498]], "relaxed_in": "r²SCAN+rVV10", "starting_structure": "a calculated one from the Materials Project"}, "values": {"electron_mass_mₑ": 36, "electron_masses_by_direction_mₑ": {"in the ab plane": 33, "along c": 46}, "electron_density_of_states_mass_mₑ": 15, "effective_density_of_conduction_states_at_300_K_per_cm3": 1.5e+21, "conduction_bottom_at": "near k = (0.12, 0.12, 0.04)", "distance_to_the_next_conduction_band_of_its_spin_eV": 0.0, "distance_to_the_conduction_bottom_of_the_other_spin_eV": 3.33, "hole_mass_mₑ": 2.6, "hole_masses_by_direction_mₑ": {"in the ab plane": 2.3, "along c": 3.6}, "hole_density_of_states_mass_mₑ": 1.5, "effective_density_of_valence_states_at_300_K_per_cm3": 4.5e+19, "valence_top_at": "Γ", "distance_to_the_next_valence_band_of_its_spin_eV": 0.13, "distance_to_the_valence_top_of_the_other_spin_eV": 0.11}, "ground_state": {"method": "r²SCAN+rVV10", "program": "dft", "energy_above_hull_meV_per_atom": 0, "magnetic_order": "ferromagnetic"}, "notes_on_the_results": {"notes": ["HSE06 puts the conduction bottom at Γ, so the electrons' masses may differ from these.", "The gap of these bands, 1.58 eV, is well under HSE06's, 3.50, but HSE06 can overstate the gaps of such compounds, so either may be the nearer."], "on_the_method": {"known_error": "We have no test on magnets or on bands as narrow as its electrons', whose masses depend strongly on the functional, and whose real carriers often hop as small polarons."}}, "run_times": {"this_property": ["r²SCAN+rVV10 single point with band energies, 6 runs (38 atoms, 128 k-points, spin-polarised): from 14 s (bands at 1 k-point) to 3.6 min (bands at 320 k-points) on 16 vCPUs, summing to 9.6 min.", "BoltzTraP2, band interpolation and Boltzmann transport (38 atoms, 7 bands, 148 irreducible k-points): 3 s on 4 vCPUs (AMD EPYC).", "Together these used 2.6 vCPU-hours."]}}